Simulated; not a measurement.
{"formula": "La5Nb2O12", "space_group": "C2/m", "property": "surface energy and band edges", "of": {"face": "(0 0 1)", "terminations": ["O, with LaO at 0.11 Å beneath it as cut", "La, with 2 O at 0.46 Å beneath it as cut"]}, "method": {"name": "r²SCAN on a slab", "program": "dft"}, "notes": ["The cut breaks 15.1 La–O (2.44 to 2.58 Å) bonds per nm², for the two new faces together.", "The slab's two sides differ, so its energy and stress are their means, and any pair of numbers is in the order of the terminations.", "The slab is bare and stoichiometric. A learned potential (PET-OMat) chose its cut.", "The remaining notes are on the crystal's structure and ground state.", "r²SCAN can choose the wrong magnetic order, or give one to a crystal that really has none."], "caution": "Some of these results are doubtful; see the notes after them.", "structure": {"cell": {"a": 12.962, "b": 6.118, "c": 7.857, "beta": 107.49}, "sites": [["La", "2a", 0, 0, 0], ["La", "4i", 0.3078, 0, 0.1408], ["La", "4i", 0.3085, 0, 0.6691], ["Nb", "4h", 0, 0.2334, 0.5], ["O", "4i", 0.0016, 0, 0.6853], ["O", "4i", 0.4989, 0, 0.6723], ["O", "8j", 0.1561, 0.2496, 0.0789], ["O", "8j", 0.1577, 0.261, 0.5776]], "relaxed_in": "r²SCAN", "starting_structure": "a calculated one from the Alexandria database", "slab": {"atoms": 114, "thickness_A": 22.5, "surface_cell": {"a": 7.17, "b": 11.23, "gamma": 100.0}}}, "values": {"mean_surface_energy_J_per_m2": null, "ionisation_energy_eV": null, "electron_affinity_eV": null}, "ground_state": {"method": "r²SCAN", "program": "dft", "energy_above_hull_meV_per_atom": 13, "magnetic_order": "antiferromagnetic"}, "notes_on_the_results": {"notes": ["As cut, the slab has an electric field inside, from a polar cut or from charge that passes between its sides, and it wasn't relaxed. Another termination of this face needn't have one. Such a field tilts a slab's levels, and makes its energy depend on its thickness. So its figures are unreliable, and none is given as a value.", "The remaining notes are on the crystal's structure and ground state.", "Where a spin is spread over several atoms, as here, the gap in r²SCAN was typically about half of HSE06's in our tests."], "on_the_method": {"known_error": "None applies, since it gives no value."}}, "run_times": {"this_property": ["The learned potential PET-OMat, first guess at the structure, which DFT may not use (38 atoms): 12 s on 4 vCPUs (AMD EPYC).", "The learned potential PET-OMat, screening and relaxations of candidate slabs, 5 runs: from 78 s (at most 96 atoms, 1 face) to 7.7 min (at most 200 atoms, 7 faces) on 16 vCPUs (AMD EPYC), summing to 18 min.", "r²SCAN relaxation in a fixed cell, 6 runs (spin-polarised, cell with vacuum): from 81 s (76 atoms, 4 k-points, 6 steps) to 14 min (114 atoms, 24 k-points, 8 steps) on 16 vCPUs (AMD EPYC), summing to 30 min.", "r²SCAN relaxation in a fixed cell, 2 runs (4 k-points, spin-polarised, cell with vacuum): 4.9 min (152 atoms, 8 steps) and 9.6 min (228 atoms, 10 steps) on 32 vCPUs (AMD EPYC).", "r²SCAN single point, 16 runs: from 18 s (38 atoms, 24 k-points, spin-polarised) to 11 min (114 atoms, 48 k-points, spin-polarised, cell with vacuum) on 16 vCPUs (AMD EPYC), summing to 39 min.", "r²SCAN single point (114 atoms, 40 k-points, spin-polarised, cell with vacuum): 7.7 min on 32 vCPUs (AMD EPYC).", "r²SCAN single point with band energies, 3 runs (spin-polarised): from 13 s (38 atoms, 18 k-points, bands at 1 k-point) to 16 min (228 atoms, 6 k-points, bands at 14 k-points, cell with vacuum) on 16 vCPUs (AMD EPYC), summing to 20 min.", "HSE06 single point with band energies (38 atoms, 18 k-points, bands at 5 k-points, spin-polarised): 1.7 min on 32 vCPUs (AMD EPYC).", "HSE06 single point, 2 runs (76 atoms, spin-polarised, cell with vacuum): 1.9 h (4 k-points) and 2.9 h (9 k-points) on 32 vCPUs (AMD EPYC).", "Together these used 194 vCPU-hours.", "These runs were for 4 cuts of its faces together."]}}